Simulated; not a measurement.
{"formula": "Bi4InSe7", "space_group": "P-3m1", "property": "Raman spectrum", "method": {"name": "harmonic modes at Γ, from force constants by displacements in r²SCAN+rVV10", "program": "The DFT code, with our own scripts for the modes and their symmetries", "known_error": "In our tests on 8 metals, half of 23 measured Raman lines were met within 2.1%, but three were 13 to 15% off."}, "notes": ["Only a few kinds of bond are examined in naming a mode's motion, so it may also stretch others.", "The lines' areas aren't calculated.", "The k-points can move a metal's low modes far: in our tests a denser mesh raised one by half in one metal, and made a large imaginary one real in another.", "The vibrations are calculated without spin–orbit coupling, which can shift them with such heavy atoms."], "caution": "Some of these results are doubtful; see the notes after them.", "structure": {"cell": {"a": 4.148, "c": 22.835}, "sites": [["Bi", "2d", "1/3", "2/3", 0.1587], ["Bi", "2d", "1/3", "2/3", 0.4155], ["In", "1a", 0, 0, 0], ["Se", "1b", 0, 0, 0.5], ["Se", "2c", 0, 0, 0.2257], ["Se", "2d", "1/3", "2/3", 0.6525], ["Se", "2d", "1/3", "2/3", 0.929]], "relaxed_in": "r²SCAN+rVV10", "starting_structure": "a calculated one from the Alexandria database"}, "values": {"lines_allowed_by_symmetry": 10, "strongest_line_cm-1": null, "strongest_line_percent_of_area": null, "strongest_line_efficiency_1e-9_per_cm_per_sr": null, "total_efficiency_1e-9_per_cm_per_sr": null, "lines": [{"frequency_cm-1": 28, "symmetry": "Eg", "kinetic_energy_and_motion": "Bi 77%, Se 23%"}, {"frequency_cm-1": 40, "symmetry": "Eg", "kinetic_energy_and_motion": "Bi 83%, Se 17%"}, {"frequency_cm-1": 47, "symmetry": "A1g", "kinetic_energy_and_motion": "Bi 66%, Se 34%"}, {"frequency_cm-1": 70, "symmetry": "A1g", "kinetic_energy_and_motion": "Bi 67%, Se 33%"}, {"frequency_cm-1": 92, "symmetry": "Eg", "kinetic_energy_and_motion": "Se 86%; stretches Bi–Se"}, {"frequency_cm-1": 127, "symmetry": "A1g", "kinetic_energy_and_motion": "Se 89%; stretches Bi–Se"}, {"frequency_cm-1": 129, "symmetry": "Eg", "kinetic_energy_and_motion": "Se 90%; stretches Bi–Se"}, {"frequency_cm-1": 135, "symmetry": "Eg", "kinetic_energy_and_motion": "Se 85%; stretches Bi–Se"}, {"frequency_cm-1": 166, "symmetry": "A1g", "kinetic_energy_and_motion": "Se 77%, Bi 23%"}, {"frequency_cm-1": 181, "symmetry": "A1g", "kinetic_energy_and_motion": "Se 67%, Bi 33%; stretches Bi–Se"}], "optical_modes_by_where_symmetry_allows_them": {"Raman": "5A1g + 5Eg", "infrared": "6A2u + 6Eu"}}, "ground_state": {"method": "r²SCAN+rVV10", "program": "dft", "energy_above_hull_meV_per_atom": 39, "magnetic_order": "none"}, "notes_on_the_results": {"notes": ["In r²SCAN+rVV10 the crystal has no gap, so any laser would be in resonance.", "The lowest frequency is too near zero to tell whether the crystal would distort, since for such a vibration a real one under 20 cm⁻¹ can't be told from an imaginary one.", "Its harmonic spectrum, by frozen waves, has a mode of 81i cm⁻¹ at M, so the crystal may distort at 0 K, and all of this is for the undistorted structure."]}, "run_times": {"this_property": ["r²SCAN+rVV10 finite-difference Γ-point phonons with their ground state (12 atoms, 288 k-points): 9.2 min on 16 vCPUs (AMD EPYC)."]}}